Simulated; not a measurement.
{"formula": "Ti2MnGa2", "space_group": "P4/mbm", "property": "magnetic ground state among collinear orders", "method": {"name": "r²SCAN", "program": "dft", "known_error": "On metals of V to Ni other than oxides and halides in our tests, it told rightly whether a magnet has a net moment or is an antiferromagnet in 82 of 96, made strong magnets' net moments 14% too large on average, and gave moments to 13 of 22 that have no magnetic order. Its competing phases and elements may have used any of our builds. Put on one zero, their energies agreed within 0.13 meV per atom in nine of ten, but about one magnetic run in fifty ended in another state."}, "notes": ["The moments are spins alone, and a site's is that within a sphere whose radius is about 0.4 of its atom's shortest bond.", "Moments that are too large can reverse the polarisation's sign, as they do in iron.", "In our tests r²SCAN made most magnetic metals' net moments too large, a few by over half. A weak moment can be several times too large, and even a large one may not be real."], "caution": "Some of these results are doubtful; see the notes after them.", "values": {"magnetic_order": "ferrimagnetic", "kind_of_order_is_decided_in_this_method": true, "net_moment_μB_per_formula_unit": 1.72, "magnetisation_T": 0.25, "site_moments_μB": {"Ti": -0.62, "Mn": 3.52, "Ga": -0.04}, "spin_polarisation_at_fermi_level_percent": -38, "list_of_orders": [{"order": "parallel spins on Mn with Ti opposed", "energy_meV_per_magnetic_atom": 0}, {"order": "spins opposed in none of the Mn–Mn pairs at 3.59 Å, half at 4.69 Å and half at 6.64 Å", "energy_meV_per_magnetic_atom": 56}, {"order": "spins opposed in none of the Mn–Mn pairs at 3.59 Å, half at 4.69 Å and all at 6.64 Å", "energy_meV_per_magnetic_atom": 63}, {"order": "spins opposed in half of the Mn–Mn pairs at 3.59 Å, half at 4.69 Å and all at 6.64 Å", "energy_meV_per_magnetic_atom": 105}, {"order": "spins opposed in all of the Mn–Mn pairs at 3.59 Å, all at 4.69 Å and none at 6.64 Å", "energy_meV_per_magnetic_atom": 129}]}, "structure": {"cell": {"a": 6.638, "c": 3.59}, "sites": [["Ti", "4g", 0.1675, 0.6675, 0], ["Mn", "2b", 0, 0, 0.5], ["Ga", "4h", 0.366, 0.866, 0.5]], "relaxed_in": "r²SCAN", "starting_structure": "a calculated one from the Alexandria database"}, "ground_state": {"method": "r²SCAN", "program": "dft", "energy_above_hull_meV_per_atom": 39}, "notes_on_the_results": {"notes": ["By their coarse meshes of k-points, the list's energies can be several meV off.", "The polarisation is averaged over about 0.1 eV, and is negative since it favours the minority spin.", "This is the lowest state found from 11 collinear starts. The list's distances and energies, per Mn, are from rougher runs with fewer k-points, on the structure relaxed from parallel spins. With the two compared states relaxed and with the full k-points, the best other state of short period whose large spins aren't parallel (spins opposed in none of the pairs at 3.59 Å, half at 4.69 Å and all at 6.64 Å) lies 47 meV per Mn higher. An order that turns over less often, as with two layers up and two down, or unevenly, as with one spin in four, lies closer to parallel spins, at +43 meV per Mn with the full k-points, but isn't counted as the best other state. The list leaves out further states, from +147 up.", "The best other state, which lay at +63 meV per Mn in the rougher runs, has relaxed into a structure that differs from the ground state's by a strain of up to 1.8% and shifts of up to 0.04 Å. A start with parallel spins that is relaxed from there reaches no clearly lower form."]}}